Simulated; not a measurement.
{"formula": "MnSn2I6", "space_group": "P-31m", "property": "altermagnetism and spin splitting", "method": {"name": "r²SCAN+U+rVV10 (U = 1.7 eV on Mn)", "program": "dft", "known_error": "Its classing of a given order agreed with a second analysis for all 137 antiferromagnets in our tests, so it is as sure as the calculated order and structure."}, "notes": ["These values belong to the calculated collinear order, which may well not be the real one, and another order would have others.", "The values leave out spin–orbit coupling.", "The remaining notes are on the crystal's structure and ground state.", "In our tests on five chlorides and bromides, the gap in r²SCAN with a U was up to 1.5 eV too narrow.", "With spin–orbit coupling a gap in r²SCAN+U+rVV10 is usually too narrow, so it needn't be nearer the real one than the gap without.", "r²SCAN+U+rVV10 can choose the wrong magnetic order, or give one to a crystal that really has none."], "caution": "The crystal's structure or ground state is in some doubt; see the notes after the results.", "values": {"is_altermagnet": false, "largest_spin_moment_within_a_sphere_μB": 4.64}, "structure": {"cell": {"a": 7.619, "c": 6.951}, "sites": [["Mn", "1a", 0, 0, 0], ["Sn", "2c", "1/3", "2/3", 0], ["I", "6k", 0.3101, 0, 0.2536]], "relaxed_in": "r²SCAN+U+rVV10 (U = 1.7 eV on Mn)", "starting_structure": "a calculated one from the Alexandria database"}, "ground_state": {"method": "r²SCAN+U+rVV10", "program": "dft", "energy_above_hull_meV_per_atom": 10, "magnetic_order": "antiferromagnetic"}, "notes_on_the_results": {"notes": ["In the calculated order, spins are opposed in all of the Mn–Mn pairs at 6.95 Å and in 2/3 at 7.62 Å. The real crystal's pattern can be another.", "It isn't an altermagnet, since a translation takes one spin's atoms to the other's, which makes the two spins' bands the same at every k-point. None of the orders that were searched is one.", "The remaining notes are on the crystal's structure and ground state.", "The ground state's band edges weren't searched for again with spin–orbit coupling, so its gap with that may be too wide."]}}